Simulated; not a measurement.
{"formula": "Na2Er2B2TeO10", "space_group": "P2_1/c", "property": "electric field gradients and quadrupole couplings", "method": {"name": "r²SCAN", "program": "our DFT code", "known_error": "In our tests on 74 crystals, 83 quadrupole couplings of various elements lay typically 10% from the measured ones, and within 25% four times in five, though small ones can be far off."}, "notes": ["The gradients are for atoms at rest. Vzz is the tensor's principal value of largest size. A coupling is the size of eQVzz/h, for the isotope's tabulated quadrupole moment Q (Stone, IAEA, INDC(NDS)-0833, 2021). A site's number counts its element's sites in the structure's order.", "Spin–orbit coupling is left out, which can move the gradients at and beside Te. In our tests it moved some heavy elements' by next to nothing, and Bi's in Bi₂Se₃ by over half.", "Any hyperfine field from the 4f moments of Er is left out.", "The remaining notes are on the crystal's structure and ground state.", "Er is calculated as trivalent, with its 4f electrons held in the core, so their moment and levels are left out. Its PAW file is pslibrary's, regenerated with an added f projector that was set by agreement with VASP.", "The gap in r²SCAN is usually too narrow, but the 4f levels that are left out, above all Pr's and Tb's, can really lie inside a wide gap, and make the real one narrower still.", "The ground state's values with spin–orbit coupling are our DFT code's without it, plus the changes that VASP finds in r²SCAN, since our DFT code can't add it with our PAW files that hold 4f electrons in the core."], "caution": "Some of these results are doubtful; see the notes after them.", "structure": {"cell": {"a": 6.267, "b": 9.862, "c": 6.685, "beta": 103.7}, "sites": [["Na", "4e", 0.414, 0.1106, 0.8308], ["Er", "4e", 0.1263, 0.6667, 0.0225], ["B", "4e", 0.3372, 0.0998, 0.372], ["Te", "2a", 0, 0, 0], ["O", "4e", 0.006, 0.1508, 0.8219], ["O", "4e", 0.1609, 0.6167, 0.3628], ["O", "4e", 0.1975, 0.0609, 0.4905], ["O", "4e", 0.2915, 0.0615, 0.1622], ["O", "4e", 0.4794, 0.6726, 0.0542]], "relaxed_in": "r²SCAN", "starting_structure": "a measured one from the Crystallography Open Database"}, "values": {"sites": {"Na": {"Vzz_1e21_V_per_m2": -1.03, "asymmetry": 0.3, "isotope": "23Na", "quadrupole_coupling_size_MHz": 2.59, "highest_NQR_line_MHz": 1.31}, "Er": {"Vzz_1e21_V_per_m2": null}, "B": {"Vzz_1e21_V_per_m2": 2.68, "asymmetry": 0.42, "Vzz_axis": "at 89° to its shortest bond (to O)", "isotope": "11B", "quadrupole_coupling_size_MHz": 2.63, "highest_NQR_line_MHz": 1.35}, "Te": {"Vzz_1e21_V_per_m2": 15.5, "asymmetry": 0.29}, "O1": {"Vzz_1e21_V_per_m2": 10.6, "asymmetry": 0.07, "isotope": "17O", "quadrupole_coupling_size_MHz": 6.59, "highest_NQR_line_MHz": 1.98}, "O2": {"Vzz_1e21_V_per_m2": 11.5, "asymmetry": 0.13, "isotope": "17O", "quadrupole_coupling_size_MHz": 7.14, "highest_NQR_line_MHz": 2.14}, "O3": {"Vzz_1e21_V_per_m2": -6.04, "asymmetry": 0.83, "isotope": "17O", "quadrupole_coupling_size_MHz": 3.74, "highest_NQR_line_MHz": 1.02}, "O4": {"Vzz_1e21_V_per_m2": 9.62, "asymmetry": 0.46, "isotope": "17O", "quadrupole_coupling_size_MHz": 5.96, "highest_NQR_line_MHz": 1.72}, "O5": {"Vzz_1e21_V_per_m2": -5.49, "asymmetry": 0.77, "isotope": "17O", "quadrupole_coupling_size_MHz": 3.4, "highest_NQR_line_MHz": 0.932}}}, "ground_state": {"method": "r²SCAN", "program": "our DFT code", "energy_above_hull_meV_per_atom": 0, "magnetic_order_without_4f_moments": "none"}, "notes_on_the_results": {"notes": ["In 10²¹ V/m², Vzz comes out as −8.53 (asymmetry 0.40) at Er. That isn't given as a value, since the 4f electrons are frozen as a round shell, which leaves out their own gradient.", "By Löwdin's projections, B's p orbital along the axis of Vzz holds 0.54 electrons, and the two across it 0.64 each on average. These counts move charge from anions to cations, so they compare only between sites with like neighbours, and to about 0.03 electron. In our tests an imbalance of under 0.2 electron followed the gradient poorly.", "Where the asymmetry is near 1, Vzz's sign and axis say little."]}, "run_times": {"this_property": ["Our DFT code, r²SCAN single point with electric field gradients (34 atoms, 100 k-points): 20 s on 16 vCPUs (AMD EPYC).", "Our DFT code, r²SCAN single point (34 atoms, 100 k-points): 26 s on 16 vCPUs (AMD EPYC).", "Together these used 12 vCPU-minutes."]}}